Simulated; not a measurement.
{"formula": "Ca6Pb2NH", "space_group": "Fm-3m", "property": "Bader charges", "method": {"name": "r²SCAN, with Bader's analysis of the density", "program": "our DFT code", "known_error": "In our tests on over 100 crystals, our DFT code's and VASP's mean charges of an element differed by 0.01 e in the median, and by about 0.3 e at most, in perchlorates, where our DFT code's match a calculation with all the electrons."}, "notes": ["A Bader charge is not an oxidation state: in a salt it's usually smaller, and in an alloy it also counts how the atoms share the space.", "Our own script averages the atoms' charges, and gives any maximum of the density on a bond between two like atoms of a non-metal or metalloid to those atoms.", "The values leave out spin–orbit coupling.", "The remaining notes are on the crystal's structure and ground state.", "The ground state's two gaps alone don't show whether spin–orbit coupling has inverted the bands.", "Without spin–orbit coupling, the gap in r²SCAN of a compound of Pb, Bi or Po can be far wider than the real one, as it is in PbTe and Bi₂Te₃.", "With spin–orbit coupling a gap in r²SCAN is usually too narrow, unless the bands are inverted, so it needn't be nearer the real one than the gap without."], "structure": {"cell": {"a": 9.867}, "sites": [["Ca", "24e", 0.2398, 0, 0], ["Pb", "8c", 0.25, 0.25, 0.25], ["N", "4a", 0, 0, 0], ["H", "4b", 0.5, 0.5, 0.5]], "relaxed_in": "r²SCAN", "starting_structure": "a calculated one from the Alexandria database"}, "values": {"mean_charges_e": {"Ca": 1.33, "Pb": -2.53, "N": -2.04, "H": -0.86}, "mean_basin_volumes_Å3": {"Ca": 15.4, "Pb": 57.5, "N": 18.7, "H": 13.9}}, "ground_state": {"method": "r²SCAN", "program": "our DFT code", "energy_above_hull_meV_per_atom": 0, "magnetic_order": "none"}, "run_times": {"this_property": ["Our DFT code, r²SCAN single point with Bader charges (10 atoms, 6×6×6 k-mesh): 14 s on 4 vCPUs (Intel Xeon)."]}}